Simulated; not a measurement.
{"series": "Core levels after adsorption of SiMe2Cl2 on the close-packed faces of bare metals", "what_changes": "the metal", "about": "These values are gathered from the members' own records, and the series may have further members that aren't given here. A pair of members is compared in the methods that have both. The methods disagree on it if two put it in opposite orders, each by more than any stated margin, and it's otherwise too close to tell if one is within that margin. Signs are counted likewise. A percentage is null where the mean size is within the margin. Agreement between methods doesn't show that they're right.", "quantities": [{"quantity": "Si 2p3/2 binding energy from the Fermi level, in eV", "methods_and_checks": ["Plane-wave PAW DFT in VASP 6.6.1, as the difference of total energies with and without a core hole, corrected on a surface for the hole's periodic images. Each functional takes the same structure, which r²SCAN+rVV10 in our DFT code relaxed, mostly from a learned potential's proposal. Each element's binding energies are tied to one measured line, so the functionals' agreement on their size shows little, and it's their changes between members that test them. The runs have a frozen core, and on our test molecules r²SCAN's 2p shifts of Al, Si, P and S were on average 6 to 7% larger than all-electron PySCF's, by up to 0.6 eV, and some metals' were off by as large a share or more. A small shift whose initial- and final-state parts nearly cancel can be off by a larger one. A member with unlike atoms of an element gives the sort that its note names. Unless the quantity names an element, that atom can be of another element from one member to the next, as the one that binds comes first. Outside metals each face has its own zero, its vacuum level, so a change of binding energy between faces includes that of their potentials, and spectra wouldn't show it as it stands. Members can differ in their site and coverage, and their own records have the known errors."], "members": [{"member": "bare Ru(0001)", "note": "2p3/2 of Si in SiMe2Cl2, bonded to 2 C and 2 Cl; its sort is unchecked against measurements", "r²SCAN": 102.32, "RPBE": 102.13, "PBEsol": 102.06}, {"member": "bare Rh(111)", "note": "2p3/2 of Si in SiMe2Cl2, bonded to 2 C and 2 Cl; its sort is unchecked against measurements", "r²SCAN": 102.28, "RPBE": 102.09, "PBEsol": 101.99}, {"member": "bare Ir(111)", "note": "2p3/2 of Si in SiMe2Cl2, bonded to 2 C and 2 Cl; its sort is unchecked against measurements", "r²SCAN": 101.71, "RPBE": 101.62, "PBEsol": 101.52}], "agreement": {"margin": 0.1, "all methods": {"on_each_member's_sign": {"agree": 3, "disagree": 0}, "on_each_pair's_order": {"agree": 2, "disagree": 0, "too_close_to_tell": 1}}, "RPBE against r²SCAN": {"on_each_member's_sign": {"agree": 3, "disagree": 0}, "on_each_pair's_order": {"agree": 2, "disagree": 0, "too_close_to_tell": 1}, "mean_difference": -0.157, "mean_absolute_difference_as_percent_of_the_mean_size": 0.2, "mean_absolute_difference_in_changes_between_members_as_percent_of_their_mean_size": 16.4}, "PBEsol against r²SCAN": {"on_each_member's_sign": {"agree": 3, "disagree": 0}, "on_each_pair's_order": {"agree": 2, "disagree": 0, "too_close_to_tell": 1}, "mean_difference": -0.247, "mean_absolute_difference_as_percent_of_the_mean_size": 0.2, "mean_absolute_difference_in_changes_between_members_as_percent_of_their_mean_size": 16.4}}}, {"quantity": "shift from free SiMe2Cl2's Si bonded to 2 C and 2 Cl, in eV", "methods_and_checks": ["Plane-wave PAW DFT in VASP 6.6.1, as the difference of total energies with and without a core hole, corrected on a surface for the hole's periodic images. Each functional takes the same structure, which r²SCAN+rVV10 in our DFT code relaxed, mostly from a learned potential's proposal. Each element's binding energies are tied to one measured line, so the functionals' agreement on their size shows little, and it's their changes between members that test them. The runs have a frozen core, and on our test molecules r²SCAN's 2p shifts of Al, Si, P and S were on average 6 to 7% larger than all-electron PySCF's, by up to 0.6 eV, and some metals' were off by as large a share or more. A small shift whose initial- and final-state parts nearly cancel can be off by a larger one. A member with unlike atoms of an element gives the sort that its note names. Unless the quantity names an element, that atom can be of another element from one member to the next, as the one that binds comes first. Outside metals each face has its own zero, its vacuum level, so a change of binding energy between faces includes that of their potentials, and spectra wouldn't show it as it stands. Members can differ in their site and coverage, and their own records have the known errors."], "members": [{"member": "bare Ru(0001)", "note": "2p3/2 of Si in SiMe2Cl2, bonded to 2 C and 2 Cl; counted from free SiMe2Cl2's Si bonded to 2 C and 2 Cl; its sort is unchecked against measurements", "r²SCAN": -0.69, "RPBE": -0.9, "PBEsol": -0.75}, {"member": "bare Rh(111)", "note": "2p3/2 of Si in SiMe2Cl2, bonded to 2 C and 2 Cl; counted from free SiMe2Cl2's Si bonded to 2 C and 2 Cl; its sort is unchecked against measurements", "r²SCAN": -0.65, "RPBE": -0.84, "PBEsol": -0.7}, {"member": "bare Ir(111)", "note": "2p3/2 of Si in SiMe2Cl2, bonded to 2 C and 2 Cl; counted from free SiMe2Cl2's Si bonded to 2 C and 2 Cl; its sort is unchecked against measurements", "r²SCAN": -0.79, "RPBE": -0.93, "PBEsol": -0.82}], "agreement": {"margin": 0.1, "all methods": {"on_each_member's_sign": {"agree": 3, "disagree": 0}, "on_each_pair's_order": {"agree": 0, "disagree": 0, "too_close_to_tell": 3}}, "RPBE against r²SCAN": {"on_each_member's_sign": {"agree": 3, "disagree": 0}, "on_each_pair's_order": {"agree": 0, "disagree": 0, "too_close_to_tell": 3}, "mean_difference": -0.18, "mean_absolute_difference_as_percent_of_the_mean_size": 25.4, "mean_absolute_difference_in_changes_between_members_as_percent_of_their_mean_size": null}, "PBEsol against r²SCAN": {"on_each_member's_sign": {"agree": 3, "disagree": 0}, "on_each_pair's_order": {"agree": 1, "disagree": 0, "too_close_to_tell": 2}, "mean_difference": -0.0467, "mean_absolute_difference_as_percent_of_the_mean_size": 6.6, "mean_absolute_difference_in_changes_between_members_as_percent_of_their_mean_size": null}}}, {"quantity": "Cl 2p3/2 binding energy from the Fermi level, in eV", "methods_and_checks": ["Plane-wave PAW DFT in VASP 6.6.1, as the difference of total energies with and without a core hole, corrected on a surface for the hole's periodic images. Each functional takes the same structure, which r²SCAN+rVV10 in our DFT code relaxed, mostly from a learned potential's proposal. Each element's binding energies are tied to one measured line, so the functionals' agreement on their size shows little, and it's their changes between members that test them. The runs have a frozen core, and on our test molecules r²SCAN's 2p shifts of Al, Si, P and S were on average 6 to 7% larger than all-electron PySCF's, by up to 0.6 eV, and some metals' were off by as large a share or more. A small shift whose initial- and final-state parts nearly cancel can be off by a larger one. A member with unlike atoms of an element gives the sort that its note names. Unless the quantity names an element, that atom can be of another element from one member to the next, as the one that binds comes first. Outside metals each face has its own zero, its vacuum level, so a change of binding energy between faces includes that of their potentials, and spectra wouldn't show it as it stands. Members can differ in their site and coverage, and their own records have the known errors."], "members": [{"member": "bare Ru(0001)", "note": "2p3/2 of Cl in SiMe2Cl2, bonded to Si, and to Ru of the surface; its sort is unchecked against measurements", "r²SCAN": 200.37, "RPBE": 200.29, "PBEsol": 200.2}, {"member": "bare Rh(111)", "note": "2p3/2 of Cl in SiMe2Cl2, bonded to Si, and to Rh of the surface; its sort is unchecked against measurements", "r²SCAN": 200.16, "RPBE": 200.09, "PBEsol": 199.98}, {"member": "bare Ir(111)", "note": "2p3/2 of Cl in SiMe2Cl2, bonded to Si, and to Ir of the surface; its sort is unchecked against measurements", "r²SCAN": 199.32, "RPBE": 199.33, "PBEsol": 199.26}], "agreement": {"margin": 0.1, "all methods": {"on_each_member's_sign": {"agree": 3, "disagree": 0}, "on_each_pair's_order": {"agree": 3, "disagree": 0}}, "RPBE against r²SCAN": {"on_each_member's_sign": {"agree": 3, "disagree": 0}, "on_each_pair's_order": {"agree": 3, "disagree": 0}, "mean_difference": -0.0467, "mean_absolute_difference_as_percent_of_the_mean_size": 0.0, "mean_absolute_difference_in_changes_between_members_as_percent_of_their_mean_size": 8.6}, "PBEsol against r²SCAN": {"on_each_member's_sign": {"agree": 3, "disagree": 0}, "on_each_pair's_order": {"agree": 3, "disagree": 0}, "mean_difference": -0.137, "mean_absolute_difference_as_percent_of_the_mean_size": 0.1, "mean_absolute_difference_in_changes_between_members_as_percent_of_their_mean_size": 11.4}}}, {"quantity": "shift from free SiMe2Cl2's Cl bonded to Si, in eV", "methods_and_checks": ["Plane-wave PAW DFT in VASP 6.6.1, as the difference of total energies with and without a core hole, corrected on a surface for the hole's periodic images. Each functional takes the same structure, which r²SCAN+rVV10 in our DFT code relaxed, mostly from a learned potential's proposal. Each element's binding energies are tied to one measured line, so the functionals' agreement on their size shows little, and it's their changes between members that test them. The runs have a frozen core, and on our test molecules r²SCAN's 2p shifts of Al, Si, P and S were on average 6 to 7% larger than all-electron PySCF's, by up to 0.6 eV, and some metals' were off by as large a share or more. A small shift whose initial- and final-state parts nearly cancel can be off by a larger one. A member with unlike atoms of an element gives the sort that its note names. Unless the quantity names an element, that atom can be of another element from one member to the next, as the one that binds comes first. Outside metals each face has its own zero, its vacuum level, so a change of binding energy between faces includes that of their potentials, and spectra wouldn't show it as it stands. Members can differ in their site and coverage, and their own records have the known errors."], "members": [{"member": "bare Ru(0001)", "note": "2p3/2 of Cl in SiMe2Cl2, bonded to Si, and to Ru of the surface; counted from free SiMe2Cl2's Cl bonded to Si; its sort is unchecked against measurements", "r²SCAN": -0.41, "RPBE": -0.59, "PBEsol": -0.44}, {"member": "bare Rh(111)", "note": "2p3/2 of Cl in SiMe2Cl2, bonded to Si, and to Rh of the surface; counted from free SiMe2Cl2's Cl bonded to Si; its sort is unchecked against measurements", "r²SCAN": -0.52, "RPBE": -0.68, "PBEsol": -0.54}, {"member": "bare Ir(111)", "note": "2p3/2 of Cl in SiMe2Cl2, bonded to Si, and to Ir of the surface; counted from free SiMe2Cl2's Cl bonded to Si; its sort is unchecked against measurements", "r²SCAN": -0.94, "RPBE": -1.06, "PBEsol": -0.91}], "agreement": {"margin": 0.1, "all methods": {"on_each_member's_sign": {"agree": 3, "disagree": 0}, "on_each_pair's_order": {"agree": 2, "disagree": 0, "too_close_to_tell": 1}}, "RPBE against r²SCAN": {"on_each_member's_sign": {"agree": 3, "disagree": 0}, "on_each_pair's_order": {"agree": 2, "disagree": 0, "too_close_to_tell": 1}, "mean_difference": -0.153, "mean_absolute_difference_as_percent_of_the_mean_size": 24.6, "mean_absolute_difference_in_changes_between_members_as_percent_of_their_mean_size": 11.3}, "PBEsol against r²SCAN": {"on_each_member's_sign": {"agree": 3, "disagree": 0}, "on_each_pair's_order": {"agree": 2, "disagree": 0, "too_close_to_tell": 1}, "mean_difference": -0.00667, "mean_absolute_difference_as_percent_of_the_mean_size": 4.3, "mean_absolute_difference_in_changes_between_members_as_percent_of_their_mean_size": 11.3}}}, {"quantity": "C 1s binding energy from the Fermi level, in eV", "methods_and_checks": ["Plane-wave PAW DFT in VASP 6.6.1, as the difference of total energies with and without a core hole, corrected on a surface for the hole's periodic images. Each functional takes the same structure, which r²SCAN+rVV10 in our DFT code relaxed, mostly from a learned potential's proposal. Each element's binding energies are tied to one measured line, so the functionals' agreement on their size shows little, and it's their changes between members that test them. The runs have a frozen core, and on our test molecules r²SCAN's 2p shifts of Al, Si, P and S were on average 6 to 7% larger than all-electron PySCF's, by up to 0.6 eV, and some metals' were off by as large a share or more. A small shift whose initial- and final-state parts nearly cancel can be off by a larger one. A member with unlike atoms of an element gives the sort that its note names. Unless the quantity names an element, that atom can be of another element from one member to the next, as the one that binds comes first. Outside metals each face has its own zero, its vacuum level, so a change of binding energy between faces includes that of their potentials, and spectra wouldn't show it as it stands. Members can differ in their site and coverage, and their own records have the known errors."], "members": [{"member": "bare Ru(0001)", "note": "1s of C in SiMe2Cl2, bonded to 3 H and Si; its own record has a doubt; its sort is unchecked against measurements. With a hole in every cell the work function is under 2 eV, so the species probably draws too many electrons.", "r²SCAN": 284.76, "RPBE": 284.74, "PBEsol": 284.64}, {"member": "bare Rh(111)", "note": "1s of C in SiMe2Cl2, bonded to 3 H and Si; its own record has a doubt; its sort is unchecked against measurements. With a hole in every cell the work function is under 2 eV, so the species probably draws too many electrons.", "r²SCAN": 284.61, "RPBE": 284.59, "PBEsol": 284.46}, {"member": "bare Ir(111)", "note": "1s of C in SiMe2Cl2, bonded to 3 H and Si; its sort is unchecked against measurements", "r²SCAN": 283.92, "RPBE": 283.99, "PBEsol": 283.88}], "agreement": {"margin": 0.1, "all methods": {"on_each_member's_sign": {"agree": 3, "disagree": 0}, "on_each_pair's_order": {"agree": 3, "disagree": 0}}, "RPBE against r²SCAN": {"on_each_member's_sign": {"agree": 3, "disagree": 0}, "on_each_pair's_order": {"agree": 3, "disagree": 0}, "mean_difference": 0.01, "mean_absolute_difference_as_percent_of_the_mean_size": 0.0, "mean_absolute_difference_in_changes_between_members_as_percent_of_their_mean_size": 10.7}, "PBEsol against r²SCAN": {"on_each_member's_sign": {"agree": 3, "disagree": 0}, "on_each_pair's_order": {"agree": 3, "disagree": 0}, "mean_difference": -0.103, "mean_absolute_difference_as_percent_of_the_mean_size": 0.0, "mean_absolute_difference_in_changes_between_members_as_percent_of_their_mean_size": 13.1}}}, {"quantity": "shift from free SiMe2Cl2's C bonded to 3 H and Si, in eV", "methods_and_checks": ["Plane-wave PAW DFT in VASP 6.6.1, as the difference of total energies with and without a core hole, corrected on a surface for the hole's periodic images. Each functional takes the same structure, which r²SCAN+rVV10 in our DFT code relaxed, mostly from a learned potential's proposal. Each element's binding energies are tied to one measured line, so the functionals' agreement on their size shows little, and it's their changes between members that test them. The runs have a frozen core, and on our test molecules r²SCAN's 2p shifts of Al, Si, P and S were on average 6 to 7% larger than all-electron PySCF's, by up to 0.6 eV, and some metals' were off by as large a share or more. A small shift whose initial- and final-state parts nearly cancel can be off by a larger one. A member with unlike atoms of an element gives the sort that its note names. Unless the quantity names an element, that atom can be of another element from one member to the next, as the one that binds comes first. Outside metals each face has its own zero, its vacuum level, so a change of binding energy between faces includes that of their potentials, and spectra wouldn't show it as it stands. Members can differ in their site and coverage, and their own records have the known errors."], "members": [{"member": "bare Ru(0001)", "note": "1s of C in SiMe2Cl2, bonded to 3 H and Si; counted from free SiMe2Cl2's C bonded to 3 H and Si; its own record has a doubt; its sort is unchecked against measurements. With a hole in every cell the work function is under 2 eV, so the species probably draws too many electrons.", "r²SCAN": -0.72, "RPBE": -0.87, "PBEsol": -0.75}, {"member": "bare Rh(111)", "note": "1s of C in SiMe2Cl2, bonded to 3 H and Si; counted from free SiMe2Cl2's C bonded to 3 H and Si; its own record has a doubt; its sort is unchecked against measurements. With a hole in every cell the work function is under 2 eV, so the species probably draws too many electrons.", "r²SCAN": -0.78, "RPBE": -0.92, "PBEsol": -0.82}, {"member": "bare Ir(111)", "note": "1s of C in SiMe2Cl2, bonded to 3 H and Si; counted from free SiMe2Cl2's C bonded to 3 H and Si; its sort is unchecked against measurements", "r²SCAN": -1.04, "RPBE": -1.14, "PBEsol": -1.05}], "agreement": {"margin": 0.1, "all methods": {"on_each_member's_sign": {"agree": 3, "disagree": 0}, "on_each_pair's_order": {"agree": 2, "disagree": 0, "too_close_to_tell": 1}}, "RPBE against r²SCAN": {"on_each_member's_sign": {"agree": 3, "disagree": 0}, "on_each_pair's_order": {"agree": 2, "disagree": 0, "too_close_to_tell": 1}, "mean_difference": -0.13, "mean_absolute_difference_as_percent_of_the_mean_size": 15.4, "mean_absolute_difference_in_changes_between_members_as_percent_of_their_mean_size": 15.6}, "PBEsol against r²SCAN": {"on_each_member's_sign": {"agree": 3, "disagree": 0}, "on_each_pair's_order": {"agree": 2, "disagree": 0, "too_close_to_tell": 1}, "mean_difference": -0.0267, "mean_absolute_difference_as_percent_of_the_mean_size": 3.1, "mean_absolute_difference_in_changes_between_members_as_percent_of_their_mean_size": 9.4}}}, {"quantity": "shift from the substrate's own line, of a surface atom that the species has changed, in eV", "methods_and_checks": ["Plane-wave PAW DFT in VASP 6.6.1, as the difference of total energies with and without a core hole, corrected on a surface for the hole's periodic images. Each functional takes the same structure, which r²SCAN+rVV10 in our DFT code relaxed, mostly from a learned potential's proposal. Each element's binding energies are tied to one measured line, so the functionals' agreement on their size shows little, and it's their changes between members that test them. The runs have a frozen core, and on our test molecules r²SCAN's 2p shifts of Al, Si, P and S were on average 6 to 7% larger than all-electron PySCF's, by up to 0.6 eV, and some metals' were off by as large a share or more. A small shift whose initial- and final-state parts nearly cancel can be off by a larger one. A member with unlike atoms of an element gives the sort that its note names. Unless the quantity names an element, that atom can be of another element from one member to the next, as the one that binds comes first. Outside metals each face has its own zero, its vacuum level, so a change of binding energy between faces includes that of their potentials, and spectra wouldn't show it as it stands. Members can differ in their site and coverage, and their own records have the known errors."], "members": [{"member": "bare Ru(0001)", "note": "3d5/2 of surface Ru bonded to 9 Ru, and to Cl of the species; its sort is unchecked against measurements", "r²SCAN": -0.31, "RPBE": -0.3, "PBEsol": -0.26}, {"member": "bare Rh(111)", "note": "3d5/2 of surface Rh bonded to 9 Rh, and to Cl of the species; its sort is unchecked against measurements", "r²SCAN": -0.38, "RPBE": -0.4, "PBEsol": -0.38}, {"member": "bare Ir(111)", "note": "4f7/2 of surface Ir bonded to 9 Ir, and to Cl of the species; its sort is unchecked against measurements", "r²SCAN": -0.32, "RPBE": -0.33, "PBEsol": -0.3}], "agreement": {"margin": 0.1, "all methods": {"on_each_member's_sign": {"agree": 3, "disagree": 0}, "on_each_pair's_order": {"agree": 0, "disagree": 0, "too_close_to_tell": 3}}, "RPBE against r²SCAN": {"on_each_member's_sign": {"agree": 3, "disagree": 0}, "on_each_pair's_order": {"agree": 0, "disagree": 0, "too_close_to_tell": 3}, "mean_difference": -0.00667, "mean_absolute_difference_as_percent_of_the_mean_size": 4.0, "mean_absolute_difference_in_changes_between_members_as_percent_of_their_mean_size": null}, "PBEsol against r²SCAN": {"on_each_member's_sign": {"agree": 3, "disagree": 0}, "on_each_pair's_order": {"agree": 0, "disagree": 0, "too_close_to_tell": 3}, "mean_difference": 0.0233, "mean_absolute_difference_as_percent_of_the_mean_size": 6.9, "mean_absolute_difference_in_changes_between_members_as_percent_of_their_mean_size": null}}}]}